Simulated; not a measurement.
{"formula": "CaFe3Ti4O12", "space_group": "Im-3", "property": "surface energy and band edges", "of": {"face": "(1 0 0)", "terminations": ["CaFe3O4, with 2 O at 1.41 Å beneath it as cut", "2 O, with 2 O at 0.10 Å and 4 Ti at 0.46 Å beneath it as cut"]}, "method": {"name": "r²SCAN+U (U = 2.5 eV on Fe and 1.4 eV on Ti) on a slab", "program": "dft"}, "notes": ["Those differ slightly, which adds to the error of any difference between the runs, and can by itself fail a check.", "The cut breaks 7.1 Ca–O (2.64 Å), 7.1 Fe–O (2.06 Å) and 7.1 Ti–O (1.96 Å) bonds per nm², besides 7.1 Fe–O (2.78 Å) contacts, for the two new faces together.", "The slab's two sides differ, so its energy and stress are their means, and any pair of numbers is in the order of the terminations.", "In the slab, the orbitals that have a U started from the crystal's own filling. The free atoms were slightly shaken. The outer ions' other fillings weren't searched, and one may lie lower.", "The slab is bare and stoichiometric. A learned potential (PET-OMat) chose its cut and starting positions, from which r²SCAN+U relaxed it, with its middle held.", "The remaining notes are on the crystal's structure and ground state.", "The measured crystal that matches it was made under high pressure, and may be only metastable at normal pressure.", "In our tests on oxides, the gap in r²SCAN with a U missed measured ones by 0.5 eV on average, and was about as often too wide as too narrow.", "r²SCAN+U can choose the wrong magnetic order, or give one to a crystal that really has none."], "caution": "Some of these results are doubtful; see the notes after them.", "values": {"mean_surface_energy_J_per_m2": null, "ionisation_energy_eV": null, "electron_affinity_eV": null}, "structure": {"cell": {"a": 7.48}, "sites": [["Ca", "2a", 0, 0, 0], ["Fe", "6b", 0, 0.5, 0.5], ["Ti", "8c", 0.25, 0.25, 0.25], ["O", "24g", 0, 0.1882, 0.2986]], "relaxed_in": "r²SCAN+U (U = 2.5 eV on Fe and 1.4 eV on Ti)", "starting_structure": "a measured one from the Crystallography Open Database", "slab": {"atoms": 60, "thickness_A": 11.2, "surface_cell": {"a": 7.48, "b": 7.48, "gamma": 90.0}}}, "ground_state": {"method": "r²SCAN+U", "program": "dft", "energy_above_hull_meV_per_atom": 29, "magnetic_order": "ferromagnetic", "kind_of_order_is_decided_in_this_method": false}, "notes_on_the_results": {"notes": ["The slab, or the cell that it's set against, may not have kept the crystal's state of spins and orbitals. So its figures are unreliable, and none is given as a value.", "The remaining notes are on the crystal's structure and ground state.", "The magnetic order is undecided, since the lowest states are too close to rank with confidence.", "The gap depends on the order: in r²SCAN+U and on the same k-points, another state, with opposed spins and no net moment, has a gap that is 0.12 eV wider."], "on_the_method": {"known_error": "None applies, since it gives no value."}}, "run_times": {"this_property": ["The learned potential PET-OMat, first guess at the structure, which DFT may not use (20 atoms): 8 s on 4 vCPUs (Intel Xeon).", "The learned potential PET-OMat, screening and relaxations of candidate slabs, 4 runs: from 1.8 min (at most 96 atoms, 1 face) to 10 min (at most 200 atoms, 5 faces) on 16 vCPUs, summing to 18 min.", "r²SCAN+U single point, 3 runs (spin-polarised, cell with vacuum): from 25 min (60 atoms, 16 k-points) to 10 h (120 atoms, 54 k-points) on 32 vCPUs (Intel Xeon), summing to 11 h.", "r²SCAN+U single point (100 atoms, 9 k-points, spin-polarised, cell with vacuum): 16 min on 16 vCPUs (Intel Xeon).", "r²SCAN+U single point, 4 runs (20 atoms, spin-polarised): from 44 s (64 k-points) to 88 s (144 k-points) on 4 vCPUs (Intel Xeon), summing to 4.0 min.", "r²SCAN+U single point, 7 runs (spin-polarised): from 61 s (80 atoms, 8 k-points, cell with vacuum) to 6.6 min (20 atoms, 1,188 k-points) on 16 vCPUs, summing to 22 min.", "r²SCAN+U single point (120 atoms, 8 k-points, spin-polarised, cell with vacuum): 27 min on 32 vCPUs (Intel Xeon).", "r²SCAN+U relaxation in a fixed cell, 7 runs (spin-polarised): from 85 s (20 atoms, 63 k-points, 5 steps) to 37 min (60 atoms, 9 k-points, cell with vacuum, 13 steps) on 16 vCPUs (Intel Xeon), summing to 90 min.", "r²SCAN+U single point, with its SCF unconverged (120 atoms, 54 k-points, spin-polarised, cell with vacuum): 2.7 h on 32 vCPUs (AMD EPYC).", "r²SCAN+U single point, out of memory (120 atoms, 54 k-points, spin-polarised, cell with vacuum): 26 s on 32 vCPUs (AMD EPYC).", "r²SCAN+U single point with band energies (120 atoms, 8 k-points, bands at 17 k-points, spin-polarised, cell with vacuum): 12 min on 16 vCPUs (Intel Xeon).", "r²SCAN+U single point with band energies (20 atoms, 32 k-points, bands at 1 k-point, spin-polarised): 16 s on 4 vCPUs (Intel Xeon).", "HSE06 single point (20 atoms, 32 k-points, spin-polarised): 39 s on 16 vCPUs (AMD EPYC).", "PBEsol+U single point, 2 runs (20 atoms, 3×3×3 k-mesh, spin-polarised): 8 to 10 s each on 4 vCPUs.", "PBEsol+U search for the lowest filling of the orbitals (20 atoms, 3×3×3 k-mesh, spin-polarised, light settings): 65 s on 4 vCPUs (Intel Xeon 6975P-C).", "HSE06 single point (20 atoms, 32 k-points, spin-polarised): 41 s on 16 vCPUs (Intel Xeon).", "HSE06 single point (80 atoms, 4 k-points, spin-polarised, cell with vacuum): 90 min on 32 vCPUs (Intel Xeon).", "Together these used 556 vCPU-hours.", "These runs were for 3 cuts of its faces together."]}}